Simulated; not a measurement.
{"formula": "Na2MnRh2Se6", "space_group": "C2/m", "property": "magnetic ordering temperature, exchange couplings and magnons", "method": {"name": "r²SCAN fit to collinear orders' energies, with a classical Monte Carlo", "program": "The DFT code and UppASD 6.0.2", "known_error": "On insulators in our tests, it came within a quarter of the measured ordering temperature for 8 of 17, and was mostly too high."}, "notes": ["These values belong to the calculated collinear order, which may well not be the real one, and another order would have others.", "The couplings are from the energies of collinear orders, with the relaxed crystal held. 10 runs were made, in cells of up to 22 atoms. The k-meshes have 45 to 48 points.", "They are fitted to E = −Σ J e·e over pairs of unit vectors, so a positive J favours parallel spins. There are 5 couplings, out to 8.9 Å, which take in those of longer bonds. They have as many terms as there are energies, so nothing tests the fit.", "The model leaves out anisotropy, which can hold a collinear order against a small gain.", "The Curie–Weiss temperature is much rougher than an ordering temperature, and can have the wrong sign where couplings compete.", "A coupling's neighbours are the number of such pairs that an atom of its first site has, on average.", "With the same couplings, quantum spins S would have mean-field and Curie–Weiss temperatures (S + 1)/S times as large as these classical ones.", "For Cr, Mn, Fe and Ni, r²SCAN's couplings are about 1.2 to 2.2 times too strong (judging by Alaei et al., arXiv:2504.15764). Classical spins order too low, which partly hides that in the temperature.", "The remaining notes are on the crystal's structure and ground state.", "r²SCAN can choose the wrong magnetic order, or give one to a crystal that really has none."], "caution": "Some of these results are doubtful; see the notes after them.", "structure": {"cell": {"a": 6.398, "b": 11.099, "c": 7.16, "beta": 107.42}, "sites": [["Na", "4g", 0, 0.1656, 0], ["Mn", "2c", 0, 0, 0.5], ["Rh", "4h", 0, 0.3322, 0.5], ["Se", "4i", 0.2675, 0, 0.3066], ["Se", "8j", 0.231, 0.1667, 0.692]], "relaxed_in": "r²SCAN", "starting_structure": "a calculated one from the Alexandria database"}, "values": {"neel_temperature_K": null, "mean_field_temperature_K": null, "curie_weiss_temperature_K": -6.3, "model_keeps_the_order": false, "magnon_bandwidth_meV": null, "mean_spins_with_what_they_induce_μB": {"Mn": 3.0}, "chief_couplings": [{"pair": "Mn–Mn", "distance_Å": 6.4, "neighbours": 2, "spins": "opposed", "J_meV": -0.6}, {"pair": "Mn–Mn", "distance_Å": 6.4, "neighbours": 4, "spins": "half opposed", "J_meV": -0.13}, {"pair": "Mn–Mn", "distance_Å": 7.16, "neighbours": 2, "spins": "parallel", "J_meV": 0.05}, {"pair": "Mn–Mn", "distance_Å": 8.05, "neighbours": 2, "spins": "opposed", "J_meV": -0.55}, {"pair": "Mn–Mn", "distance_Å": 8.86, "neighbours": 4, "spins": "half opposed", "J_meV": 0.27}]}, "ground_state": {"method": "r²SCAN", "program": "dft", "energy_above_hull_meV_per_atom": 23, "magnetic_order": "antiferromagnetic"}, "notes_on_the_results": {"notes": ["All of one atom's couplings add up to: Mn +2.39 meV. In such a sum each counts as positive where it favours this order. In the model, parallel spins lie 2.0 meV per spin above this order, with the structure held.", "Cooled in UppASD, the model ends in a spiral or canted state, 0.28 meV per spin below this order. That gain is 19.0% of the cooled state's energy. In that state the Mn–Mn pairs at 6.40 Å that are opposed in this order have a mean cosine of −0.56, and the Mn–Mn pairs at 8.86 Å that are opposed in this order have a mean cosine of +0.73.", "In a classical Monte Carlo (UppASD) the cooled state orders at 7.3 K, against 11 K in mean field. Since that state isn't the collinear order that was calculated, neither of its temperatures is given as a value.", "The remaining notes are on the crystal's structure and ground state.", "Without a U, the gap in r²SCAN of a compound with moments on an open d shell can be several times too narrow."]}, "run_times": {"this_property": ["r²SCAN single point, 10 runs (22 atoms, spin-polarised): from 12 s to 80 s (both of those: 48 k-points) on 16 vCPUs, summing to 5.8 min.", "UppASD, classical Heisenberg Monte Carlo temperature scan with the model's ground state (2 spins and 14 couplings per cell, supercells of some thousands of spins): 1.9 min on 16 vCPUs (Intel Xeon).", "Together these used 2.1 vCPU-hours."]}}